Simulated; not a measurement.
{"formula": "HfZrTiRh", "space_group": "Imm2", "property": "Bader charges", "method": {"name": "r²SCAN, with Bader's analysis of the density", "program": "our DFT code", "known_error": "In our tests on over 100 crystals, our DFT code's and VASP's mean charges of an element differed by 0.01 e in the median, and by about 0.3 e at most, in perchlorates, where our DFT code's match a calculation with all the electrons."}, "notes": ["A Bader charge is not an oxidation state: in a salt it's usually smaller, and in an alloy it also counts how the atoms share the space.", "Our own script averages the atoms' charges, and gives any maximum of the density on a bond between two like atoms of a non-metal or metalloid to those atoms.", "Electrons between the atoms, as in an electride, count as an atom's unless the density has a maximum there.", "The values leave out spin–orbit coupling.", "The remaining notes are on the crystal's structure and ground state.", "r²SCAN can give a metal moments that are too large, or that the real one lacks, and can choose the wrong order."], "caution": "The crystal's structure or ground state is in some doubt; see the notes after the results.", "values": {"mean_charges_e": {"Hf": 0.86, "Zr": 0.64, "Ti": 0.63, "Rh": -2.13}, "mean_basin_volumes_Å3": {"Hf": 17.4, "Zr": 17.4, "Ti": 13.8, "Rh": 24.9}}, "structure": {"cell": {"a": 3.309, "b": 4.559, "c": 9.751}, "sites": [["Hf", "2a", 0, 0, 0], ["Zr", "2b", 0, 0.5, 0.2338], ["Ti", "2b", 0, 0.5, 0.7669], ["Rh", "2a", 0, 0, 0.4937]], "relaxed_in": "r²SCAN", "starting_structure": "a calculated one from the Alexandria database"}, "ground_state": {"method": "r²SCAN", "program": "our DFT code", "energy_above_hull_meV_per_atom": 65, "magnetic_order": "antiferromagnetic"}, "notes_on_the_results": {"notes": ["The remaining notes are on the crystal's structure and ground state.", "In its magnetic order, a distortion strains the crystal by up to 0.4%, which is averaged out in the structure that is given."]}, "run_times": {"this_property": ["Our DFT code, r²SCAN single point with Bader charges (8 atoms, 1,728 k-points, spin-polarised): 2.8 min on 16 vCPUs (AMD EPYC)."]}}